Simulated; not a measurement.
{"formula": "Cu5Au2Al2", "space_group": "C2/m", "property": "electric field gradients and quadrupole couplings", "method": {"name": "r²SCAN", "program": "dft", "known_error": "These runs use's own PAW data, which differ from the ground state's."}, "notes": ["The gradients are for atoms at rest. Vzz is the tensor's principal value of largest size. A coupling is the size of eQVzz/h, for the isotope's tabulated quadrupole moment Q (Stone, IAEA, INDC(NDS)-0833, 2021). A site's number counts its element's sites in the structure's order.", "Spin–orbit coupling is left out, which can move the gradients at and beside Au. In our tests it moved some heavy elements' by next to nothing, and Bi's in Bi₂Se₃ by over half."], "caution": "Some of these results are doubtful; see the notes after them.", "structure": {"cell": {"a": 8.643, "b": 4.128, "c": 7.211, "beta": 105.19}, "sites": [["Cu", "2a", 0, 0, 0], ["Cu", "4i", 0.2348, 0, 0.3973], ["Cu", "4i", 0.3058, 0, 0.071], ["Au", "4i", 0.0942, 0, 0.69], ["Al", "4i", 0.4083, 0, 0.7638]], "relaxed_in": "r²SCAN", "starting_structure": "a calculated one from the Alexandria database"}, "values": {"sites": {"Cu1": {"Vzz_1e21_V_per_m2": -4.9, "asymmetry": 0.18, "isotope": "63Cu", "quadrupole_coupling_size_MHz": 26.1, "highest_NQR_line_MHz": 13.1}, "Cu2": {"Vzz_1e21_V_per_m2": 2.76, "asymmetry": 0.87, "isotope": "63Cu", "quadrupole_coupling_size_MHz": 14.7, "highest_NQR_line_MHz": 8.22}, "Cu3": {"Vzz_1e21_V_per_m2": -2.25, "asymmetry": 0.57, "isotope": "63Cu", "quadrupole_coupling_size_MHz": 12.0, "highest_NQR_line_MHz": 6.31}, "Au": {"Vzz_1e21_V_per_m2": -11.1, "asymmetry": 0.32, "Vzz_axis": "towards a neighbouring Cu", "isotope": "197Au", "quadrupole_coupling_size_MHz": 147, "highest_NQR_line_MHz": 74.7}, "Al": {"Vzz_1e21_V_per_m2": 2.06, "asymmetry": 0.56, "isotope": "27Al", "quadrupole_coupling_size_MHz": 7.29, "highest_NQR_line_MHz": 2.07}}}, "ground_state": {"method": "r²SCAN", "program": "dft", "energy_above_hull_meV_per_atom": 76, "magnetic_order": "none"}, "notes_on_the_results": {"notes": ["By Löwdin's projections in the DFT code, Au's d orbitals hold 9.66 electrons, and dxy + dx²−y² − (dxz + dyz)/2 − dz² is 0.00, with z along the axis of Vzz. These counts move charge from anions to cations, so they compare only between sites with like neighbours, and to about 0.03 electron. A positive imbalance makes Vzz more positive, but uneven p orbitals, which aren't counted, often outweigh it.", "The gradient at Au is less sure than the known error says. Those of linear gold(I) were 11 to 38% too small, and those of square-planar gold(III) up to 1.9 mm/s off, most of all where the measured one is near zero.", "At Cu1, Cu2, Cu3 and Al, a coarser mesh of k-points may change the gradient by up to a quarter, or by 0.04 × 10²¹ V/m² where it is small.", "Where the asymmetry is near 1, Vzz's sign and axis say little."]}, "run_times": {"this_property": ["r²SCAN single point with electric field gradients (9 atoms, 3,200 k-points): 32 s on 16 vCPUs (Intel Xeon).", "r²SCAN single point with electric field gradients on a coarser k-mesh as a check (9 atoms, 1,512 k-points): 4.1 min on 4 vCPUs (Intel Xeon).", "r²SCAN single point (9 atoms, 720 k-points): 26 s on 16 vCPUs (Intel Xeon).", "Together these used 32 vCPU-minutes."]}}